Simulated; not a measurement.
{"formula": "C14H18CdO12S2", "space_group": "P-1", "property": "spin–orbit splittings at the band edges", "method": {"name": "r²SCAN with spin–orbit coupling", "program": "dft", "known_error": "In our tests on 11 semiconductors with no atom heavier than tellurium, r²SCAN's split-off energies were typically 5% under the measured ones (in Carrier and Wei, arXiv:cond-mat/0403409), while its gaps are usually too narrow, and its spin splittings have had only one test against measurement (Sakano et al., arXiv:1205.3005)."}, "notes": ["The bands, and so the gap, were made self-consistent with spin–orbit coupling, with no atom moved.", "The crystal has an inversion, which with time reversal keeps every level twofold, so no band's spins are split.", "Coordinates of k are in the reciprocal axes of the conventional cell.", "The remaining notes are on the crystal's structure and ground state.", "The gap in r²SCAN+rVV10 is typically 20 to 30% too narrow, by our tests."], "values": {"r²SCAN_gap_without_the_coupling_eV": 2.71, "r²SCAN_gap_with_the_coupling_eV": 2.71, "valence_top_at": "zone-boundary point k = (0.5, −0.5, 0.5)", "conduction_bottom_at": "near k = (0.42, −0.02, 0)", "valence_spin_splitting_meV": 0, "valence_spin_splitting_coefficient_α_eV_Å": 0, "conduction_spin_splitting_meV": 0, "conduction_spin_splitting_coefficient_α_eV_Å": 0}, "structure": {"cell": {"a": 5.673, "b": 6.899, "c": 11.709, "alpha": 94.99, "beta": 89.2, "gamma": 106.85}, "sites": [["Cd", "1a", 0, 0, 0], ["H", "2i", 0.0337, 0.6289, 0.8833], ["H", "2i", 0.0848, 0.7133, 0.2976], ["H", "2i", 0.1431, 0.2954, 0.1964], ["H", "2i", 0.1183, 0.6381, 0.5005], ["H", "2i", 0.0992, 0.1422, 0.5154], ["H", "2i", 0.1279, 0.0455, 0.7134], ["H", "2i", 0.3304, 0.4155, 0.9018], ["H", "2i", 0.3564, 0.6023, 0.7581], ["H", "2i", 0.4269, 0.646, 0.9443], ["C", "2i", 0.2625, 0.7465, 0.3397], ["C", "2i", 0.2816, 0.7023, 0.4519], ["C", "2i", 0.2759, 0.1697, 0.557], ["C", "2i", 0.2928, 0.1196, 0.6678], ["C", "2i", 0.4596, 0.2933, 0.3748], ["C", "2i", 0.4753, 0.8369, 0.2812], ["C", "2i", 0.5124, 0.745, 0.5042], ["O", "2i", 0.0842, 0.2924, 0.1178], ["O", "2i", 0.1902, 0.8342, 0.1103], ["O", "2i", 0.2572, 0.2486, 0.3271], ["O", "2i", 0.3307, 0.6243, 0.6754], ["O", "2i", 0.319, 0.5506, 0.8875], ["O", "2i", 0.3828, 0.1798, 0.9305], ["S", "2i", 0.4583, 0.9294, 0.1438]], "relaxed_in": "r²SCAN+rVV10", "starting_structure": "a measured one from the Crystallography Open Database"}, "ground_state": {"method": "r²SCAN+rVV10", "program": "dft", "energy_above_hull_meV_per_atom": 162, "magnetic_order": "none"}, "notes_on_the_results": {"notes": ["Without the coupling, neither edge is a threefold level that lies clear of the other bands, so no split-off energy is given.", "The remaining notes are on the crystal's structure and ground state.", "Its volume ends 7% smaller than in the measured structure from which it began. The calculation leaves out thermal and zero-point expansion."]}, "run_times": {"this_property": ["r²SCAN single point, 2 runs (47 atoms): 11 s (24 k-points) and 21 s (100 k-points) on 16 vCPUs (AMD EPYC).", "r²SCAN single point with band energies, 3 runs (47 atoms, 24 k-points): from 13 s (bands at 15 k-points) to 15 s (bands at 60 k-points) on 16 vCPUs (AMD EPYC), summing to 43 s.", "r²SCAN+SOC single point with band energies (47 atoms, 24 k-points, with a search for the band edges over many further k-points): 23 s on 16 vCPUs (AMD EPYC).", "Together these used 26 vCPU-minutes."]}}